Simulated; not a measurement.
{"series": "Ga on Cd in wurtzite CdSe", "what_changes": "the dopant's concentration, and with it the shape of its ordered array", "about": "These values are gathered from the members' own records, and the series may have further members that aren't given here. A pair of members is compared in the methods that have both. The methods disagree on it if two put it in opposite orders, each by more than any stated margin, and it's otherwise too close to tell if one is within that margin. Signs are counted likewise. A percentage is null where the mean size is within the margin. Agreement between methods doesn't show that they're right.", "quantities": [{"quantity": "free electrons for each dopant, with holes negative", "methods_and_checks": ["Plane-wave PAW calculations in VASP 6.6.1 (our patched build) of ordered supercells with the undoped lattice, on r²SCAN's structures (with rVV10 in a layered host), with no spin–orbit coupling. Our own script unfolds their bands onto the host's."], "members": [{"member": "1.39% of the Cd sites (2.4×10²⁰ cm⁻³)", "r²SCAN": 1.0, "TASK": 1.0, "LAK": 1.0}, {"member": "2.78% of the Cd sites (4.9×10²⁰ cm⁻³)", "note": "In TASK it mixes so much with the band that its mass is rough.", "HSE06": 1.0, "r²SCAN": 1.0, "TASK": 1.0, "LAK": 1.0}, {"member": "6.25% of the Cd sites (1.1×10²¹ cm⁻³)", "note": "In TASK its carriers are neither clearly free nor clearly bound. In HSE06, r²SCAN and LAK its effect on the Fermi level is uncertain. In TASK a band edge isn't well defined. In HSE06, r²SCAN and LAK it mixes so much with the band that its mass is rough.", "HSE06": 1.0, "r²SCAN": 1.0, "LAK": 1.0}], "agreement": {"margin": 0.15, "all methods": {"on_each_member's_sign": {"agree": 3, "disagree": 0}, "on_each_pair's_order": {"agree": 0, "disagree": 0, "too_close_to_tell": 3}}, "LAK against r²SCAN": {"on_each_member's_sign": {"agree": 3, "disagree": 0}, "on_each_pair's_order": {"agree": 0, "disagree": 0, "too_close_to_tell": 3}, "mean_difference": 0.0, "mean_absolute_difference_as_percent_of_the_mean_size": 0.0, "mean_absolute_difference_in_changes_between_members_as_percent_of_their_mean_size": null}, "TASK against r²SCAN": {"on_each_member's_sign": {"agree": 2, "disagree": 0}, "on_each_pair's_order": {"agree": 0, "disagree": 0, "too_close_to_tell": 1}, "mean_difference": 0.0, "mean_absolute_difference_as_percent_of_the_mean_size": 0.0, "mean_absolute_difference_in_changes_between_members_as_percent_of_their_mean_size": null}, "HSE06 against r²SCAN": {"on_each_member's_sign": {"agree": 2, "disagree": 0}, "on_each_pair's_order": {"agree": 0, "disagree": 0, "too_close_to_tell": 1}, "mean_difference": 0.0, "mean_absolute_difference_as_percent_of_the_mean_size": 0.0, "mean_absolute_difference_in_changes_between_members_as_percent_of_their_mean_size": null}}}, {"quantity": "the change in the gap between the host's band edges, at the undoped lattice, in eV", "methods_and_checks": ["Plane-wave PAW calculations in VASP 6.6.1 (our patched build) of ordered supercells with the undoped lattice, on r²SCAN's structures (with rVV10 in a layered host), with no spin–orbit coupling. Our own script unfolds their bands onto the host's. None of these functionals has the carriers' dynamical screening, which narrows a real doped crystal's gap, and only the hybrid has part of their exchange. The gap's narrowing by carriers missed our check: for Si in β-Ga₂O₃ and Zn in GaAs, HSE06 gave only about 12% of that inferred from measurements, and the meta-GGAs about 5%. For 11 isovalent dopants in tetrahedral hosts and In₂O₃, HSE06's change of gap, with the lattice free, always had the measured sign, and a median error of 0.02 eV, or 18% (15 to 34% in the meta-GGAs). It missed our check on the differences between one host's dopants. The array's shape matters. For 147 dopants in two shapes of cell, scaled to one concentration, r²SCAN's change of gap differed by a median of 0.012 eV (28% of it), and for one in ten by over 0.04 eV, or more than its own size. The edges are the host's own, at Γ and at Γ, and each is the mean of any states that the dopant splits, at one k-point of the cell. Its own states, a split-off one or another valley may lie further into the gap."], "members": [{"member": "1.39% of the Cd sites (2.4×10²⁰ cm⁻³)", "r²SCAN": -0.038, "TASK": -0.065, "LAK": -0.038}, {"member": "2.78% of the Cd sites (4.9×10²⁰ cm⁻³)", "note": "In TASK it mixes so much with the band that its mass is rough.", "HSE06": -0.12, "r²SCAN": -0.083, "TASK": -0.129, "LAK": -0.083}, {"member": "6.25% of the Cd sites (1.1×10²¹ cm⁻³)", "note": "In TASK its carriers are neither clearly free nor clearly bound. In HSE06, r²SCAN and LAK its effect on the Fermi level is uncertain. In TASK a band edge isn't well defined. In HSE06, r²SCAN and LAK it mixes so much with the band that its mass is rough.", "HSE06": -0.375, "r²SCAN": -0.229, "LAK": -0.231}], "agreement": {"margin": 0.01, "all methods": {"on_each_member's_sign": {"agree": 3, "disagree": 0}, "on_each_pair's_order": {"agree": 3, "disagree": 0}}, "LAK against r²SCAN": {"on_each_member's_sign": {"agree": 3, "disagree": 0}, "on_each_pair's_order": {"agree": 3, "disagree": 0}, "mean_difference": -0.000667, "mean_absolute_difference_as_percent_of_the_mean_size": 0.6, "mean_absolute_difference_in_changes_between_members_as_percent_of_their_mean_size": 1.0}, "TASK against r²SCAN": {"on_each_member's_sign": {"agree": 2, "disagree": 0}, "on_each_pair's_order": {"agree": 1, "disagree": 0}, "mean_difference": -0.0365, "mean_absolute_difference_as_percent_of_the_mean_size": 60.3, "mean_absolute_difference_in_changes_between_members_as_percent_of_their_mean_size": 42.2}, "HSE06 against r²SCAN": {"on_each_member's_sign": {"agree": 2, "disagree": 0}, "on_each_pair's_order": {"agree": 1, "disagree": 0}, "mean_difference": -0.0915, "mean_absolute_difference_as_percent_of_the_mean_size": 58.7, "mean_absolute_difference_in_changes_between_members_as_percent_of_their_mean_size": 74.7}}}, {"quantity": "the change in the gap once the lattice is free, in eV", "methods_and_checks": ["Plane-wave PAW calculations in VASP 6.6.1 (our patched build) of ordered supercells with the undoped lattice, on r²SCAN's structures (with rVV10 in a layered host), with no spin–orbit coupling. Our own script unfolds their bands onto the host's. None of these functionals has the carriers' dynamical screening, which narrows a real doped crystal's gap, and only the hybrid has part of their exchange. The gap's narrowing by carriers missed our check: for Si in β-Ga₂O₃ and Zn in GaAs, HSE06 gave only about 12% of that inferred from measurements, and the meta-GGAs about 5%. For 11 isovalent dopants in tetrahedral hosts and In₂O₃, HSE06's change of gap, with the lattice free, always had the measured sign, and a median error of 0.02 eV, or 18% (15 to 34% in the meta-GGAs). It missed our check on the differences between one host's dopants. The array's shape matters. For 147 dopants in two shapes of cell, scaled to one concentration, r²SCAN's change of gap differed by a median of 0.012 eV (28% of it), and for one in ten by over 0.04 eV, or more than its own size. The edges are the host's own, at Γ and at Γ, and each is the mean of any states that the dopant splits, at one k-point of the cell. Its own states, a split-off one or another valley may lie further into the gap. To that is added the undoped host's change of gap, in r²SCAN, under the strain that would free the doped cell."], "members": [{"member": "1.39% of the Cd sites (2.4×10²⁰ cm⁻³)", "r²SCAN": -0.039, "TASK": -0.065, "LAK": -0.039}, {"member": "2.78% of the Cd sites (4.9×10²⁰ cm⁻³)", "note": "In TASK it mixes so much with the band that its mass is rough.", "HSE06": -0.12, "r²SCAN": -0.084, "TASK": -0.13, "LAK": -0.084}, {"member": "6.25% of the Cd sites (1.1×10²¹ cm⁻³)", "note": "In TASK its carriers are neither clearly free nor clearly bound. In HSE06, r²SCAN and LAK its effect on the Fermi level is uncertain. In TASK a band edge isn't well defined. In HSE06, r²SCAN and LAK it mixes so much with the band that its mass is rough.", "HSE06": -0.366, "r²SCAN": -0.22, "LAK": -0.222}], "agreement": {"margin": 0.01, "all methods": {"on_each_member's_sign": {"agree": 3, "disagree": 0}, "on_each_pair's_order": {"agree": 3, "disagree": 0}}, "LAK against r²SCAN": {"on_each_member's_sign": {"agree": 3, "disagree": 0}, "on_each_pair's_order": {"agree": 3, "disagree": 0}, "mean_difference": -0.000667, "mean_absolute_difference_as_percent_of_the_mean_size": 0.6, "mean_absolute_difference_in_changes_between_members_as_percent_of_their_mean_size": 1.1}, "TASK against r²SCAN": {"on_each_member's_sign": {"agree": 2, "disagree": 0}, "on_each_pair's_order": {"agree": 1, "disagree": 0}, "mean_difference": -0.036, "mean_absolute_difference_as_percent_of_the_mean_size": 58.5, "mean_absolute_difference_in_changes_between_members_as_percent_of_their_mean_size": 44.4}, "HSE06 against r²SCAN": {"on_each_member's_sign": {"agree": 2, "disagree": 0}, "on_each_pair's_order": {"agree": 1, "disagree": 0}, "mean_difference": -0.091, "mean_absolute_difference_as_percent_of_the_mean_size": 59.9, "mean_absolute_difference_in_changes_between_members_as_percent_of_their_mean_size": 80.9}}}, {"quantity": "the Fermi level's depth into the conduction band, in eV", "methods_and_checks": ["Plane-wave PAW calculations in VASP 6.6.1 (our patched build) of ordered supercells with the undoped lattice, on r²SCAN's structures (with rVV10 in a layered host), with no spin–orbit coupling. Our own script unfolds their bands onto the host's. The rise of the absorption edge, or of the Fermi level over the valence edge, missed our check: for 10 donors in oxides and GaN, HSE06's was always above the measured one, by a median of 0.24 eV, or 82%, and the meta-GGAs' by 0.23 to 0.29 eV. It had the right order in 39 of the 41 pairs of one lab's samples that differ by over 0.05 eV. Between two shapes of cell, for 120 donors and acceptors in r²SCAN, the dopant's effect on the Fermi level differed by a median of 0.006 eV (2% of its depth), and for one in ten by over 0.04 eV (9%). Its effect on the mass differed by under 4% of the mass for nine in ten."], "members": [{"member": "1.39% of the Cd sites (2.4×10²⁰ cm⁻³)", "r²SCAN": 0.8, "TASK": 0.653, "LAK": 0.726}, {"member": "2.78% of the Cd sites (4.9×10²⁰ cm⁻³)", "note": "In TASK it mixes so much with the band that its mass is rough.", "HSE06": 1.085, "r²SCAN": 1.053, "TASK": 0.868, "LAK": 0.972}, {"member": "6.25% of the Cd sites (1.1×10²¹ cm⁻³)", "note": "In TASK its carriers are neither clearly free nor clearly bound. In HSE06, r²SCAN and LAK its effect on the Fermi level is uncertain. In TASK a band edge isn't well defined. In HSE06, r²SCAN and LAK it mixes so much with the band that its mass is rough.", "HSE06": 1.454, "r²SCAN": 1.388, "LAK": 1.311}], "agreement": {"margin": 0.03, "all methods": {"on_each_member's_sign": {"agree": 3, "disagree": 0}, "on_each_pair's_order": {"agree": 3, "disagree": 0}}, "LAK against r²SCAN": {"on_each_member's_sign": {"agree": 3, "disagree": 0}, "on_each_pair's_order": {"agree": 3, "disagree": 0}, "mean_difference": -0.0773, "mean_absolute_difference_as_percent_of_the_mean_size": 7.2, "mean_absolute_difference_in_changes_between_members_as_percent_of_their_mean_size": 1.2}, "TASK against r²SCAN": {"on_each_member's_sign": {"agree": 2, "disagree": 0}, "on_each_pair's_order": {"agree": 1, "disagree": 0}, "mean_difference": -0.166, "mean_absolute_difference_as_percent_of_the_mean_size": 17.9, "mean_absolute_difference_in_changes_between_members_as_percent_of_their_mean_size": 15.0}, "HSE06 against r²SCAN": {"on_each_member's_sign": {"agree": 2, "disagree": 0}, "on_each_pair's_order": {"agree": 1, "disagree": 0}, "mean_difference": 0.049, "mean_absolute_difference_as_percent_of_the_mean_size": 4.0, "mean_absolute_difference_in_changes_between_members_as_percent_of_their_mean_size": 10.1}}}, {"quantity": "the electrons' optical mass, in free electron masses", "methods_and_checks": ["Plane-wave PAW calculations in VASP 6.6.1 (our patched build) of ordered supercells with the undoped lattice, on r²SCAN's structures (with rVV10 in a layered host), with no spin–orbit coupling. Our own script unfolds their bands onto the host's. The masses missed our check against measured plasma energies: for 10 pairs of host and dopant, HSE06's median error was 32%, and the meta-GGAs' 19 to 34%. In HSE06, Mo in In₂O₃ got no mass, and counts as a miss. P in Ge was within 1%, Sn in In₂O₃ about 10% too light, C in GaAs 45% too heavy, and Nb in SrTiO₃ 65% too light. Two labs' masses for Al in ZnO themselves differ by a factor of 1.8. Between two shapes of cell, for 120 donors and acceptors in r²SCAN, the dopant's effect on the Fermi level differed by a median of 0.006 eV (2% of its depth), and for one in ten by over 0.04 eV (9%). Its effect on the mass differed by under 4% of the mass for nine in ten."], "members": [{"member": "1.39% of the Cd sites (2.4×10²⁰ cm⁻³)", "r²SCAN": 0.267, "TASK": 0.292, "LAK": 0.275}, {"member": "2.78% of the Cd sites (4.9×10²⁰ cm⁻³)", "note": "In TASK it mixes so much with the band that its mass is rough.", "HSE06": 0.322, "r²SCAN": 0.35, "TASK": 0.379, "LAK": 0.354}, {"member": "6.25% of the Cd sites (1.1×10²¹ cm⁻³)", "note": "In TASK its carriers are neither clearly free nor clearly bound. In HSE06, r²SCAN and LAK its effect on the Fermi level is uncertain. In TASK a band edge isn't well defined. In HSE06, r²SCAN and LAK it mixes so much with the band that its mass is rough.", "HSE06": 0.433, "r²SCAN": 0.481, "LAK": 0.479}], "agreement": {"margin": 0.03, "all methods": {"on_each_member's_sign": {"agree": 3, "disagree": 0}, "on_each_pair's_order": {"agree": 3, "disagree": 0}}, "LAK against r²SCAN": {"on_each_member's_sign": {"agree": 3, "disagree": 0}, "on_each_pair's_order": {"agree": 3, "disagree": 0}, "mean_difference": 0.00333, "mean_absolute_difference_as_percent_of_the_mean_size": 1.3, "mean_absolute_difference_in_changes_between_members_as_percent_of_their_mean_size": 4.7}, "TASK against r²SCAN": {"on_each_member's_sign": {"agree": 2, "disagree": 0}, "on_each_pair's_order": {"agree": 1, "disagree": 0}, "mean_difference": 0.027, "mean_absolute_difference_as_percent_of_the_mean_size": 8.8, "mean_absolute_difference_in_changes_between_members_as_percent_of_their_mean_size": 4.8}, "HSE06 against r²SCAN": {"on_each_member's_sign": {"agree": 2, "disagree": 0}, "on_each_pair's_order": {"agree": 1, "disagree": 0}, "mean_difference": -0.038, "mean_absolute_difference_as_percent_of_the_mean_size": 9.1, "mean_absolute_difference_in_changes_between_members_as_percent_of_their_mean_size": 15.3}}}, {"quantity": "the electrons' optical mass over that of the undoped host's rigid bands with as many, less one, in %", "methods_and_checks": ["Plane-wave PAW calculations in VASP 6.6.1 (our patched build) of ordered supercells with the undoped lattice, on r²SCAN's structures (with rVV10 in a layered host), with no spin–orbit coupling. Our own script unfolds their bands onto the host's. Between two shapes of cell, for 120 donors and acceptors in r²SCAN, the dopant's effect on the Fermi level differed by a median of 0.006 eV (2% of its depth), and for one in ten by over 0.04 eV (9%). Its effect on the mass differed by under 4% of the mass for nine in ten."], "members": [{"member": "1.39% of the Cd sites (2.4×10²⁰ cm⁻³)", "r²SCAN": 3.0, "TASK": 7.0, "LAK": 3.0}, {"member": "2.78% of the Cd sites (4.9×10²⁰ cm⁻³)", "note": "In TASK it mixes so much with the band that its mass is rough.", "HSE06": 2.0, "r²SCAN": 5.0, "TASK": 12.0, "LAK": 5.0}, {"member": "6.25% of the Cd sites (1.1×10²¹ cm⁻³)", "note": "In TASK its carriers are neither clearly free nor clearly bound. In HSE06, r²SCAN and LAK its effect on the Fermi level is uncertain. In TASK a band edge isn't well defined. In HSE06, r²SCAN and LAK it mixes so much with the band that its mass is rough.", "HSE06": -2.0, "r²SCAN": 3.0, "LAK": 2.0}], "agreement": {"margin": 8.0, "all methods": {"on_each_member's_sign": {"agree": 0, "disagree": 0, "too_close_to_tell": 3}, "on_each_pair's_order": {"agree": 0, "disagree": 0, "too_close_to_tell": 3}}, "LAK against r²SCAN": {"on_each_member's_sign": {"agree": 0, "disagree": 0, "too_close_to_tell": 3}, "on_each_pair's_order": {"agree": 0, "disagree": 0, "too_close_to_tell": 3}, "mean_difference": -0.333, "mean_absolute_difference_as_percent_of_the_mean_size": null, "mean_absolute_difference_in_changes_between_members_as_percent_of_their_mean_size": null}, "TASK against r²SCAN": {"on_each_member's_sign": {"agree": 0, "disagree": 0, "too_close_to_tell": 2}, "on_each_pair's_order": {"agree": 0, "disagree": 0, "too_close_to_tell": 1}, "mean_difference": 5.5, "mean_absolute_difference_as_percent_of_the_mean_size": null, "mean_absolute_difference_in_changes_between_members_as_percent_of_their_mean_size": null}, "HSE06 against r²SCAN": {"on_each_member's_sign": {"agree": 0, "disagree": 0, "too_close_to_tell": 2}, "on_each_pair's_order": {"agree": 0, "disagree": 0, "too_close_to_tell": 1}, "mean_difference": -4.0, "mean_absolute_difference_as_percent_of_the_mean_size": null, "mean_absolute_difference_in_changes_between_members_as_percent_of_their_mean_size": null}}}, {"quantity": "the rise of the vertical absorption edge with electrons, at the undoped lattice, in eV", "methods_and_checks": ["Plane-wave PAW calculations in VASP 6.6.1 (our patched build) of ordered supercells with the undoped lattice, on r²SCAN's structures (with rVV10 in a layered host), with no spin–orbit coupling. Our own script unfolds their bands onto the host's. None of these functionals has the carriers' dynamical screening, which narrows a real doped crystal's gap, and only the hybrid has part of their exchange. The rise of the absorption edge, or of the Fermi level over the valence edge, missed our check: for 10 donors in oxides and GaN, HSE06's was always above the measured one, by a median of 0.24 eV, or 82%, and the meta-GGAs' by 0.23 to 0.29 eV. It had the right order in 39 of the 41 pairs of one lab's samples that differ by over 0.05 eV."], "members": [{"member": "1.39% of the Cd sites (2.4×10²⁰ cm⁻³)", "r²SCAN": 0.852, "TASK": 0.679, "LAK": 0.776}, {"member": "2.78% of the Cd sites (4.9×10²⁰ cm⁻³)", "note": "In TASK it mixes so much with the band that its mass is rough.", "HSE06": 1.118, "r²SCAN": 1.112, "TASK": 0.882, "LAK": 1.029}, {"member": "6.25% of the Cd sites (1.1×10²¹ cm⁻³)", "note": "In TASK its carriers are neither clearly free nor clearly bound. In HSE06, r²SCAN and LAK its effect on the Fermi level is uncertain. In TASK a band edge isn't well defined. In HSE06, r²SCAN and LAK it mixes so much with the band that its mass is rough.", "HSE06": 1.15, "r²SCAN": 1.215, "LAK": 1.161}], "agreement": {"margin": 0.03, "all methods": {"on_each_member's_sign": {"agree": 3, "disagree": 0}, "on_each_pair's_order": {"agree": 3, "disagree": 0}}, "LAK against r²SCAN": {"on_each_member's_sign": {"agree": 3, "disagree": 0}, "on_each_pair's_order": {"agree": 3, "disagree": 0}, "mean_difference": -0.071, "mean_absolute_difference_as_percent_of_the_mean_size": 6.7, "mean_absolute_difference_in_changes_between_members_as_percent_of_their_mean_size": 8.0}, "TASK against r²SCAN": {"on_each_member's_sign": {"agree": 2, "disagree": 0}, "on_each_pair's_order": {"agree": 1, "disagree": 0}, "mean_difference": -0.202, "mean_absolute_difference_as_percent_of_the_mean_size": 20.5, "mean_absolute_difference_in_changes_between_members_as_percent_of_their_mean_size": 21.9}, "HSE06 against r²SCAN": {"on_each_member's_sign": {"agree": 2, "disagree": 0}, "on_each_pair's_order": {"agree": 1, "disagree": 0}, "mean_difference": -0.0295, "mean_absolute_difference_as_percent_of_the_mean_size": 3.1, "mean_absolute_difference_in_changes_between_members_as_percent_of_their_mean_size": 68.9}}}, {"quantity": "the lattice's mean linear strain over the dopants' density, in Å³", "methods_and_checks": ["r²SCAN in VASP 6.6.1 (our patched build): the stress of an ordered supercell, relaxed at the undoped lattice, over the host's stiffness. Against measured lattices, for 17 dopants in Si, Ge, diamond, GaAs, GaSb and two oxides, the median error in the strain over the dopants' density was 0.25 Å³, or 9%, with every sign right, which passed our check. In those oxides, Nb's in SrTiO₃ was 1% too large, and Sn's in In₂O₃ 37% too small. It has no layered host."], "members": [{"member": "1.39% of the Cd sites (2.4×10²⁰ cm⁻³)", "r²SCAN": -0.52}, {"member": "2.78% of the Cd sites (4.9×10²⁰ cm⁻³)", "note": "In TASK it mixes so much with the band that its mass is rough.", "r²SCAN": -0.51}, {"member": "6.25% of the Cd sites (1.1×10²¹ cm⁻³)", "note": "In TASK its carriers are neither clearly free nor clearly bound. In HSE06, r²SCAN and LAK its effect on the Fermi level is uncertain. In TASK a band edge isn't well defined. In HSE06, r²SCAN and LAK it mixes so much with the band that its mass is rough.", "r²SCAN": -0.74}]}]}